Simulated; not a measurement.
{"formula": "TaW", "space_group": "C2/m", "property": "surface energy and work function", "of": {"face": "(1 0 0)", "termination": "TaW, with TaW at 1.61 Å beneath it as cut"}, "method": {"name": "r²SCAN on a slab", "program": "dft", "known_error": "In our r²SCAN tests, work functions were 0.2 eV too low on average and up to 0.7 (37 faces of 16 crystals), and five elements' mean surface energies within 21% of measurement; compounds' are untested."}, "notes": ["The surface stress is rough: in our test on one face of a metal, it went from 0.8 to 1.9 N/m with the mesh and the thickness.", "The cut breaks 19.1 Ta–Ta (2.84 to 3.21 Å), 19.1 Ta–W (2.80 Å) and 19.1 W–W (2.75 to 3.23 Å) bonds per nm², for the two new faces together.", "The slab is bare and stoichiometric. A learned potential (PET-OMat) chose its cut and starting positions, from which r²SCAN relaxed it. A reconstruction may have been missed, and no other thickness was tried.", "The values leave out spin–orbit coupling."], "values": {"surface_energy_J_per_m2": 3.65, "work_function_eV": 4.03, "tensile_surface_stress_averaged_over_directions_N_per_m": 2.3, "outer_atoms_move_out_from_slab_middle_A": {"W": -0.19, "Ta": -0.04}}, "structure": {"cell": {"a": 10.225, "b": 3.216, "c": 6.505, "beta": 109.19}, "sites": [["Ta", "2a", 0, 0, 0], ["Ta", "4i", 0.3321, 0, 0.1743], ["W", "2c", 0, 0, 0.5], ["W", "4i", 0.3345, 0, 0.6604]], "relaxed_in": "r²SCAN", "starting_structure": "a calculated one from the Alexandria database", "slab": {"atoms": 18, "thickness_A": 14.5, "surface_cell": {"a": 3.22, "b": 6.51, "gamma": 90.0}}}, "ground_state": {"method": "r²SCAN", "program": "dft", "energy_above_hull_meV_per_atom": 32, "magnetic_order": "none"}, "notes_on_the_results": {"notes": ["The remaining notes are on the crystal's structure and ground state.", "The crystal lies 32 meV per atom above another structure of this formula, one from OQMD in space group Imma."]}, "run_times": {"this_property": ["The learned potential PET-OMat, first guess at the structure, which DFT may not use (6 atoms): 9 s on 4 vCPUs (AMD EPYC).", "The learned potential PET-OMat, screening and relaxations of candidate slabs, 3 runs (at most 112 atoms): from 29 s (1 face) to 2.1 min (14 faces) on 16 vCPUs, summing to 3.1 min.", "r²SCAN relaxation in a fixed cell, 4 runs (cell with vacuum): from 22 s (18 atoms, 72 k-points, 7 steps) to 78 s (30 atoms, 36 k-points, 6 steps) on 16 vCPUs, summing to 3.2 min.", "r²SCAN single point, 8 runs: from 18 s (18 atoms, 153 k-points, cell with vacuum) to 60 s (36 atoms, 102 k-points, cell with vacuum) on 16 vCPUs (AMD EPYC), summing to 4.3 min.", "Together these used 2.8 vCPU-hours.", "These runs were for 4 cuts of its faces together."]}}